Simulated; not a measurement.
{"formula": "Hf2CoPdCu2Al2", "space_group": "P-4m2", "property": "Bader charges", "method": {"name": "r²SCAN, with Bader's analysis of the density", "program": "our DFT code", "known_error": "In our tests on over 100 crystals, our DFT code's and VASP's mean charges of an element differed by 0.01 e in the median, and by about 0.3 e at most, in perchlorates, where our DFT code's match a calculation with all the electrons."}, "notes": ["Sites are numbered by element in the order of the structure's list, and are given only where an element's atoms differ by 0.05 e or more.", "A Bader charge is not an oxidation state: in a salt it's usually smaller, and in an alloy it also counts how the atoms share the space.", "Our own script averages the atoms' charges, and gives any maximum of the density on a bond between two like atoms of a non-metal or metalloid to those atoms.", "Electrons between the atoms, as in an electride, count as an atom's unless the density has a maximum there.", "The values leave out spin–orbit coupling.", "The remaining notes are on the crystal's structure and ground state.", "r²SCAN puts the magnetic metals Cr, Fe and Co too low in energy beside many of their compounds, so one that has been made can seem unstable, most of all where that element is among its competing phases.", "r²SCAN can give a metal moments that are too large, or that the real one lacks, and can choose the wrong order."], "structure": {"cell": {"a": 4.369, "c": 6.253}, "sites": [["Hf", "2g", 0, 0.5, 0.2403], ["Co", "1a", 0, 0, 0], ["Pd", "1c", 0.5, 0.5, 0.5], ["Cu", "1b", 0.5, 0.5, 0], ["Cu", "1d", 0, 0, 0.5], ["Al", "2g", 0, 0.5, 0.7574]], "relaxed_in": "r²SCAN", "starting_structure": "a calculated one from the Open Quantum Materials Database"}, "values": {"mean_charges_e": {"Hf": 1.53, "Co": -1.43, "Pd": -1.84, "Cu": -1.0, "Al": 1.1}, "charges_of_unlike_sites_e": {"Cu1": -1.11, "Cu2": -0.89}, "mean_basin_volumes_Å3": {"Hf": 13.3, "Co": 18.1, "Pd": 22.0, "Cu": 16.2, "Al": 10.0}}, "ground_state": {"method": "r²SCAN", "program": "our DFT code", "energy_above_hull_meV_per_atom": 32, "magnetic_order": "antiferromagnetic"}, "run_times": {"this_property": ["Our DFT code, r²SCAN single point with Bader charges (16 atoms, 384 k-points, spin-polarised): 71 s on 16 vCPUs (AMD EPYC)."]}}